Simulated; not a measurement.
{"formula": "Ca2IrInC", "space_group": "P4/mmm", "property": "orbital make-up of the electronic states", "method": {"name": "r²SCAN, with Löwdin's projections of the states", "program": "our DFT code", "known_error": "In our tests on 61 crystals, our DFT code and VASP agreed within 0.05 eV on a centre and 1 point on a share nine times in ten, but another choice of orbitals often changes a share by 10 to 60% of itself, and typically moves a centre by 0.1 eV, or by 0.3 for an early metal's d and 0.7 for a metal's p."}, "notes": ["Our DFT code projects the states on free atoms' orbitals, made orthogonal by Löwdin's method, and our own script averages over energy, so counts and shares are approximate.", "A shell's centre is the mean energy of the middle 80% of its filled states, over all its element's atoms, and its marks are the means around their 10% and 90% points. Its count includes its share of the bonds, so a formally empty shell has one too.", "Energies are from the Fermi level, and states are counted down to −12 eV, or −17 for In 5s, In 5p and C 2p. A shell may have gaps between its marks, so its centre is a mean and needn't be a level. Weight in a distant band can pull a mark far out, and the centre too.", "Densities of states are of both spins, and are converged to about 5%, except beside narrow peaks and in dips. Those at the Fermi level are averaged over about 0.1 eV, so beside a steep edge they take in its tail.", "The rest of the states lies in shells that aren't named, such as most elements' outer s, or in no orbital, as between the atoms. Most metals' empty p shells aren't projected on, so their neighbours' counts and shares take in part of that weight.", "The empty d shell of Ca is projected on for the shares, and not for the counts.", "The d shell of Ca is wide enough to take in part of the neighbours' states, so its weight at the Fermi level can be too high.", "These states are calculated without spin–orbit coupling, which would split In 5p and Ir 5d."], "values": {"filled_shells": {"Ir 5d": {"electrons_per_atom": 7.8, "centre_eV": -2.91, "lower_mark_eV": -5.3, "upper_mark_eV": -1.6}, "In 5s": {"electrons_per_atom": 1.6, "centre_eV": -5.6, "lower_mark_eV": -6.6, "upper_mark_eV": -2.6}, "In 5p": {"electrons_per_atom": 2.6, "centre_eV": -1.81, "lower_mark_eV": -3.9, "upper_mark_eV": -0.4}, "C 2p": {"electrons_per_atom": 3.6, "centre_eV": -3.6, "lower_mark_eV": -6.1, "upper_mark_eV": -1.2}}, "states_at_the_fermi_level_per_eV_per_atom": 0.24, "mean_states_per_eV_per_atom_in_ranges_from_the_fermi_level": {"−1.5 to 0 eV": 0.4, "−0.3 to 0 eV": 0.25, "0 to 0.3 eV": 0.27, "0 to 1.5 eV": 0.43}, "shares_at_the_fermi_level_percent": {"In 5p": 31, "Ca 3d": 29, "Ir 5d": 19, "C 2p": 11, "In 5s": 2, "the rest": 8}, "states_at_the_fermi_level_per_eV_per_atom_of_its_element": {"Ca 3d": 0.17, "Ir 5d": 0.22, "In 5s": 0.027, "In 5p": 0.37, "C 2p": 0.13}}, "structure": {"cell": {"a": 5.136, "c": 3.871}, "sites": [["Ca", "2e", 0, 0.5, 0.5], ["Ir", "1a", 0, 0, 0], ["In", "1c", 0.5, 0.5, 0], ["C", "1b", 0, 0, 0.5]], "relaxed_in": "r²SCAN", "starting_structure": "a calculated one from the Alexandria database"}, "ground_state": {"method": "r²SCAN", "program": "our DFT code", "energy_above_hull_meV_per_atom": 47, "magnetic_order": "none"}, "notes_on_the_results": {"notes": ["Within 1.5 eV of the Fermi level the density of states, per eV and atom and averaged over about 0.1 eV, is highest (0.62) at +1.35 eV. Within 1.5 eV of the Fermi level it is lowest (0.23) at −0.05 eV."]}, "run_times": {"this_property": ["Our DFT code, r²SCAN single point with density of states, 2 runs (5 atoms, 441 k-points, 2,873-point k-mesh for the density of states): 27 s each on 4 vCPUs (AMD EPYC).", "Of these, the runs added for the analysis of the shells (methods run: r²SCAN) used 1.8 vCPU-minutes.", "Of these, the runs added for the analysis of the Fermi level (methods run: r²SCAN) used 1.8 vCPU-minutes.", "A calculation may also rest on runs that weren't added for it."]}}